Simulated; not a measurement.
{"formula": "LuBi3O4Cl4", "space_group": "Amm2", "property": "spin–orbit splittings at the band edges", "method": {"name": "r²SCAN with spin–orbit coupling", "program": "dft", "known_error": "In our tests on 11 semiconductors with no atom heavier than tellurium, r²SCAN's split-off energies were typically 5% under the measured ones (in Carrier and Wei, arXiv:cond-mat/0403409), while its gaps are usually too narrow, and its spin splittings have had only one test against measurement (Sakano et al., arXiv:1205.3005)."}, "notes": ["The bands, and so the gap, were made self-consistent with spin–orbit coupling, with no atom moved.", "r²SCAN puts lutetium's filled 4f level too high, so it may form the valence top here or mix into it, where a real crystal's doesn't.", "Coordinates of k are in the reciprocal axes of the conventional cell.", "The remaining notes are on the crystal's structure and ground state.", "Without spin–orbit coupling, a wide gap in r²SCAN+rVV10 of an oxide of Bi is typically within about 10% of the measured edge of absorption.", "With spin–orbit coupling a gap in r²SCAN+rVV10 is usually too narrow, so it needn't be nearer the real one than the gap without."], "values": {"r²SCAN_gap_without_the_coupling_eV": 3.29, "r²SCAN_gap_with_the_coupling_eV": 2.83, "valence_top_at": "near k = (0.01, 0, 1)", "conduction_bottom_at": "near k = (0, 0.03, 0.99)", "valence_spin_splitting_meV": 10, "valence_spin_splitting_coefficient_α_eV_Å": 0.3, "conduction_spin_splitting_meV": 25, "conduction_spin_splitting_coefficient_α_eV_Å": 0.5}, "structure": {"cell": {"a": 3.809, "b": 7.727, "c": 14.831}, "sites": [["Lu", "2a", 0, 0, 0], ["Bi", "2a", 0, 0, 0.4967], ["Bi", "4e", 0.5, 0.2467, 0.164], ["O", "2b", 0.5, 0, 0.0814], ["O", "2b", 0.5, 0, 0.5781], ["O", "4d", 0, 0.25, 0.0778], ["Cl", "2a", 0, 0, 0.2611], ["Cl", "2a", 0, 0, 0.7539], ["Cl", "4e", 0.5, 0.2184, 0.9097]], "relaxed_in": "r²SCAN+rVV10", "starting_structure": "a calculated one, made by putting other elements into a structure from the Materials Project or the Crystallography Open Database and relaxing it with the learned potential PET-OMat"}, "ground_state": {"method": "r²SCAN+rVV10", "program": "dft", "energy_above_hull_meV_per_atom": 7, "magnetic_order": "none"}, "notes_on_the_results": {"notes": ["Without the coupling, neither edge is a threefold level that lies clear of the other bands, so no split-off energy is given.", "Spins at the valence edge: the band's two branches lie 10 meV apart. The edge lies 0.017 Å⁻¹ from the zone-boundary point k = (0, 0, 1), where time reversal makes them meet, and 2.3 meV higher than the band there. Near that point they part by 2αk, with a linear coefficient α of 0.30 eV Å along [1 0 0] and next to nothing across it. The spins keep mostly to one axis, along [0 1 0]. Their component along it makes up 98% of their squared length, with each direction of k weighted by its splitting squared. Rashba's pattern makes up 65% of the spins' squared length, with the same weights.", "Spins at the conduction edge: the band's two branches lie 25 meV apart. The edge lies 0.026 Å⁻¹ from the zone-boundary point k = (0, 0, 1), where time reversal makes them meet, and 5.5 meV lower than the band there. Near that point they part by 2αk, with a linear coefficient α of 0.50 eV Å along [0 1 0], 0.42 along [1 0 0], and next to nothing at right angles to both. The spins circle round the point at right angles to k, in Rashba's pattern. Their component along any one axis makes up at most 59% of their squared length, with each direction of k weighted by its splitting squared. Rashba's pattern makes up 99% of the spins' squared length, with the same weights."]}, "run_times": {"this_property": ["r²SCAN single point, 2 runs (12 atoms): 13 s (54 k-points) and 22 s (192 k-points) on 4 vCPUs (Intel Xeon).", "r²SCAN single point with band energies, 2 runs (12 atoms, 54 k-points): 14 s (bands at 4 k-points) and 37 s (bands at 56 k-points) on 4 vCPUs (Intel Xeon).", "r²SCAN+SOC single point with band energies (12 atoms, 54 k-points, with a search for the band edges over many further k-points): 20 s on 16 vCPUs (AMD EPYC).", "Together these used 11 vCPU-minutes."]}}